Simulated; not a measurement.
{"formula": "ZrNiRhIr", "space_group": "Pmmm", "property": "relaxed structure and formation energy", "method": {"name": "r²SCAN", "program": "dft", "known_error": "On magnetic metals in our tests, it missed measured formation enthalpies by 0.08 eV per atom and volumes by 2% on average. Its competing phases and elements may have used any of our builds. Put on one zero, their energies agreed within 0.13 meV per atom in nine of ten, but about one magnetic run in fifty ended in another state."}, "notes": ["A learned potential took the relaxation's first steps, and DFT finished it. No distortion of lower symmetry was looked for, except any that an order of spins or orbitals brings, so the crystal may be unstable against one.", "The values with spin–orbit coupling rest on a further run, with no atom moved and the spins started along c. All the others leave it out.", "The hull is built from a list of measured and predicted phases of these elements, in the same method. Most of those were relaxed by a learned potential and then loosely by DFT, which in a few left the potential's cell as it was.", "In our tests the cohesive energies of 22 transition metals missed by 0.4 eV per atom on average, and a compound carries its elements' errors in proportion.", "The states at the Fermi level are averaged over about 0.1 eV.", "The formation energy is relative to ω-Zr (lower in r²SCAN than its usual form), ferromagnetic fcc Ni, fcc Rh and fcc Ir.", "Our list of phases has no other structure of this formula, so none was compared."], "caution": "Some of these results are doubtful; see the notes after them.", "values": {"formation_energy_eV_per_atom": -0.652, "energy_above_hull_meV_per_atom": 16, "cohesive_energy_eV_per_atom": 6.38, "band_gap_eV": 0.0, "states_at_fermi_level_per_eV_per_atom": 0.8, "unenhanced_sommerfeld_coefficient_mJ_per_K2_per_mol_of_atoms": 1.89, "density_g_per_cm3": 12.65, "volume_Å3_per_atom": 14.61, "magnetic_order": "ferromagnetic", "kind_of_order_is_decided_in_this_method": false, "net_moment_μB_per_formula_unit": 0.58, "formation_energy_with_spin_orbit_eV_per_atom": -0.648, "band_gap_with_spin_orbit_eV": 0.0, "states_at_fermi_level_with_spin_orbit_per_eV_per_atom": 0.79, "dimensions_of_bonding": 3, "is_polar": false, "nearest_neighbours_Å": {"Ni–Ir": 2.72, "Zr–Rh": 2.72}, "neighbours": {"Zr": "4 Rh at 2.72 Å, 4 Ir at 2.74 Å and 4 Ni at 2.78 Å [cuboctahedron]", "Ni": "4 Ir at 2.72 Å, 4 Rh at 2.74 Å and 4 Zr at 2.78 Å [cuboctahedron]", "Rh": "4 Zr at 2.72 Å, 4 Ni at 2.74 Å and 4 Ir at 2.78 Å [cuboctahedron]", "Ir": "4 Ni at 2.72 Å, 4 Zr at 2.74 Å and 4 Rh at 2.78 Å [cuboctahedron]"}, "shortest_distances_of_other_pairs_Å": {"Zr–Zr": 3.78, "Ni–Ni": 3.78, "Rh–Rh": 3.78, "Ir–Ir": 3.78}, "lowest_mixture_of_other_formulas": [{"formula": "ZrRhIr2", "space_group": "P4/mmm", "share_of_atoms": 0.5, "formation_energy_eV_per_atom": -0.785, "structure_is_by_analogy": true}, {"formula": "ZrNi2Rh", "space_group": "P4/mmm", "share_of_atoms": 0.5, "formation_energy_eV_per_atom": -0.551, "structure_is_from": "Alexandria"}], "energy_above_that_mixture_meV_per_atom": 16}, "structure": {"cell": {"a": 3.784, "b": 3.908, "c": 3.951}, "sites": [["Zr", "1a", 0, 0, 0], ["Ni", "1g", 0, 0.5, 0.5], ["Rh", "1f", 0.5, 0.5, 0], ["Ir", "1d", 0.5, 0, 0.5]], "relaxed_in": "r²SCAN", "before_relaxation": {"source": "a calculated one from the Alexandria database", "space_group": "Pmmm", "cell": {"a": 3.849, "b": 3.944, "c": 3.96}, "sites": [["Zr", "1a", 0, 0, 0], ["Ni", "1g", 0, 0.5, 0.5], ["Rh", "1f", 0.5, 0.5, 0], ["Ir", "1d", 0.5, 0, 0.5]]}}, "notes_on_the_results": {"notes": ["The magnetic order is undecided, since the lowest states are too close to rank with confidence. DFT often gives a metal weak moments that the real one lacks, so this one's may not be real."]}, "run_times": {"relaxation_and_ground_state": ["The learned potential PET-OMat, first guess at the structure, which DFT may not use (4 atoms): 8 s on 4 vCPUs (AMD EPYC).", "r²SCAN single point, 11 runs: from 8 s (4 atoms, 150 k-points, spin-polarised) to 29 s (8 atoms, 294 k-points, spin-polarised, light settings) on 4 vCPUs (AMD EPYC), summing to 2.4 min.", "r²SCAN single point (8 atoms, 1,728 k-points, spin-polarised): 25 s on 16 vCPUs (AMD EPYC).", "r²SCAN relaxation, 3 runs (spin-polarised, 5 steps): from 9 s (4 atoms, 640 k-points) to 50 s (8 atoms, 1,728 k-points) on 16 vCPUs (AMD EPYC), summing to 94 s.", "r²SCAN single point, 6 runs (8 atoms, spin-polarised, light settings): from 44 s (294 k-points) to 90 s (320 k-points) on 4 vCPUs (AMD EPYC), summing to 6.8 min.", "r²SCAN single point (8 atoms, 7×7×7 k-mesh, spin-polarised, light settings): 22 s on 16 vCPUs (AMD EPYC).", "r²SCAN single point with band energies (4 atoms, 3,456 k-points, bands at 559 k-points, spin-polarised): 19 s on 16 vCPUs (AMD EPYC).", "r²SCAN single point with density of states (4 atoms, 2,662 k-points, spin-polarised): 17 s on 16 vCPUs (AMD EPYC).", "r²SCAN+SOC single point with density of states (4 atoms, 2,662 k-points): 38 s on 16 vCPUs (AMD EPYC).", "Together these used 95 vCPU-minutes."]}}